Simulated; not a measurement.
{"molecule": "Hf(O)H", "what": "The cross section and rate for the ionisation of hydridooxohafnium by electrons, with its polarisability, in the gas", "formula": "HHfO", "about": "Each species is calculated as one molecule in vacuum, in its lowest form found. Molecules are chosen to fill series, and some have never been made.", "series": ["The ions of M(O)H, in the gas", "The ions of Hf(O)X, in the gas", "The ions of Hf(O)Hₙ, in the gas"], "method": {"structure": "The lowest form found of the neutral, a doublet, from starts that the learned potential OrbMol-v2 proposed. It was relaxed in ωB97X-D3(BJ), in PySCF.", "cross_section": "The binary-encounter-Bethe (BEB) model of Kim and Rudd (Phys. Rev. A 50, 3954), a formula with no fitted constant, on the binding and kinetic energies of Hartree–Fock orbitals from PySCF 2.15.1. Those are in def2-TZVP. The level with the largest share (98%) of the orbital that ωB97X-D3(BJ)'s ion lacks is moved to ωB97M-V's vertical ionisation energy, as is any that lies above that, and the others keep Hartree–Fock's energies, which are often too deep. The rates depend strongly on those levels, so they're rougher than the peak. It's the total over all the ions that a collision gives, but leaves out excitation followed by autoionisation. Orbitals of like energies are listed together. Atoms beyond Ne have that basis uncontracted, and SBKJC core potentials, after Huo and Kim (Chem. Phys. Lett. 319, 576). Ionisation from those cores is left out.", "on_G₀W₀'s_levels": "The same sum, on ωB97X-D3(BJ)'s orbitals in that basis, with their binding energies from PySCF's G₀W₀ (density-fitted, by analytic continuation), and with no level moved. Each estimates a band of the photoelectron spectrum, without spin–orbit coupling, though beyond about 20 eV a real band often breaks up into satellites. Levels that DFT puts deeper than 40 eV only keep DFT's energies, and are marked so. A level's make-up is Löwdin's, in the free atoms' orbitals. Each spin has levels of its own, which only roughly stand for the ion's multiplets.", "dipole_and_polarisability": "ωB97M-V without its VV10 term, in PySCF, with all electrons in x2c-TZVPPall and diffuse functions. The polarisability is the electronic part alone, from the dipole in small static fields."}, "checks_against_measurements": ["On 1 measured peak cross section of a transition metal's compound, BEB on Hartree–Fock's levels is off by 0.30 Å² (2.0%), but that is too few to judge. BEB on G₀W₀'s levels is off by 9.7%.", "The rates, and the cross sections away from the peak, aren't checked.", "On 23 measured first photoelectron bands of transition metals' compounds (mostly closed shells), G₀W₀ is off by a mean of 0.25 eV (2.6%) and at most 0.7 eV, which passes the limit of 5% that was set beforehand. Their deeper levels aren't checked.", "On 16 measured polarisabilities (of hydrides, halides, three metallocenes and OsO4), ωB97M-V is off by a mean of 0.31 Å³ (3.6%), which passes the limit of 6% that was set beforehand, as do its trends. It had no case like this one, so this counts as unchecked."], "vertical_ionisation_energy_eV": {"ωB97M-V": 7.45, "PBE0-D3(BJ)": 7.55, "r²SCAN-D4": 7.61, "B2GP-PLYP-D3(BJ)": 7.4, "CCSD(T)": 7.35}, "Hartree–Fock_orbitals_[binding_eV,kinetic_eV,electrons]": [[7.7, 14.9, 1, "moved to the ionisation energy"], [11.5, 18.0, 1], [11.8, 25.7, 1], [12.2, 50.0, 1], [12.4, 41.5, 1], [12.6, 51.6, 2], [12.9, 62.6, 2], [31.2, 80.8, 2], [45.4, 43.7, 4], [46.5, 43.2, 2], [82.2, 33.0, 2], [558.0, 794.6, 2]], "BEB_cross_section_Å²": {"8 eV": 0.113, "10 eV": 0.527, "12 eV": 0.916, "15 eV": 2.06, "20 eV": 3.68, "30 eV": 5.45, "50 eV": 6.58, "70 eV": 6.76, "100 eV": 6.49, "200 eV": 5.14, "500 eV": 3.04, "1000 eV": 1.85}, "its_peak": {"eV": 68, "Å²": 6.76}, "BEB_rate_coefficient_for_Maxwellian_electrons_m³_per_s": {"kT = 2 eV": {"value": 5.9e-16, "with_the_methods'_highest_and_lowest_ionisation_energies": [5.3e-16, 6.3e-16]}, "kT = 3 eV": {"value": 3.2e-15, "with_the_methods'_highest_and_lowest_ionisation_energies": [3e-15, 3.3e-15]}, "kT = 5 eV": {"value": 1.5e-14, "with_the_methods'_highest_and_lowest_ionisation_energies": [1.4e-14, 1.5e-14]}, "kT = 10 eV": {"value": 6e-14, "with_the_methods'_highest_and_lowest_ionisation_energies": [5.9e-14, 6.1e-14]}}, "on_G₀W₀'s_levels": {"G₀W₀_levels_[binding_eV,kinetic_eV,electrons,make-up]": [[7.5, 17.7, 1, "53% Hf 6s, 29% Hf 5d"], [10.7, 21.5, 1, "56% H 1s"], [11.0, 26.9, 1, "47% H 1s, 24% O 2p"], [11.3, 51.5, 3, "73% O 2p, 22% Hf 5d"], [11.3, 63.0, 2, "78% O 2p"], [11.5, 42.6, 1, "53% O 2p, 26% Hf 5d"], [26.2, 82.7, 2, "80% O 2s"], [41.4, 43.3, 6, "97% Hf 5p", "DFT's"], [73.4, 33.5, 2, "98% Hf 5s", "DFT's"], [521.7, 793.9, 2, "100% O 1s", "DFT's"]], "BEB_cross_section_Å²": {"8 eV": 0.0907, "10 eV": 0.466, "12 eV": 1.07, "15 eV": 2.46, "20 eV": 4.21, "30 eV": 6.1, "50 eV": 7.36, "70 eV": 7.56, "100 eV": 7.25, "200 eV": 5.73, "500 eV": 3.38, "1000 eV": 2.05}, "its_peak": {"eV": 67, "Å²": 7.56}, "BEB_rate_coefficient_for_Maxwellian_electrons_m³_per_s": {"kT = 2 eV": 6.2e-16, "kT = 3 eV": 3.5e-15, "kT = 5 eV": 1.7e-14, "kT = 10 eV": 6.8e-14}, "agreement": "Its first level, at 7.51 eV, is 1% above ωB97M-V's vertical ionisation energy without its spin–orbit shift. Its peak is 12% above that on Hartree–Fock's levels, and its rate at kT = 3 eV is 11% above theirs."}, "in_ωB97M-V": {"dipole_moment_D": 4.67, "mean_polarisability_Å³": 11.3}, "atoms_in_ωB97X-D3(BJ)_Å": "Hf 0.000 0.000 0.000; O -1.593 -0.615 0.305; H 0.835 -1.216 -1.138", "run_times": ["ωB97X-D3(BJ) relaxations of a neutral species, with its vibrations, and its single points in four functionals and with spin–orbit coupling, and its ions at that structure, its Hartree–Fock orbitals and its dipole in small fields, in PySCF (3 atoms): 198 s on 4 vCPUs (AMD EPYC).", "ωB97X-D3(BJ) single points of a neutral and its cation, with the neutral's Hartree–Fock orbitals and G0W0 levels, in PySCF (3 atoms): 10 s on 4 vCPUs (AMD EPYC)."]}